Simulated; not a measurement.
{"formula": "WMo2O6", "space_group": "P4_2/mnm", "property": "surface energy and band edges", "of": {"face": "(1 0 0)", "termination": "O, with 2 O at 0.11 Å beneath it as cut"}, "method": {"name": "r²SCAN+U (U = 3 eV on W and 2.7 eV on Mo) on a slab, with HSE06 for the band edges that are marked so", "program": "dft", "known_error": "Magnets with a gap are untested, and on ten faces of other crystals ionisation energies were on average 0.8 eV too low in r²SCAN and 0.4 eV off in HSE06, and up to 1.7 and 1.1 too low. No slab in those tests had a U."}, "notes": ["The slab was started in the crystal's magnetic order, and no other was tried at the face.", "The band edges are the crystal's own, and leave out the face's states in the gap.", "The moments are sizes, for each element's outermost atoms, however deep those lie. Each is within a sphere whose radius is about 0.4 of its atom's shortest bond, so a change in that bond at the face changes the value by that alone.", "The cut breaks 8.9 Mo–O (2.10 Å) and 4.5 W–O (1.94 Å) bonds per nm², for the two new faces together.", "With a U, the d or f electrons at a face may have several states, and no other was sought.", "The slab is bare and stoichiometric. A learned potential (PET-OMat) chose its cut and starting positions, from which r²SCAN+U relaxed it, with its middle held. A reconstruction may have been missed.", "The values leave out spin–orbit coupling.", "The remaining notes are on the crystal's structure and ground state.", "The gap in r²SCAN+U may be too narrow, but a U on Mo or W can also open a gap in a crystal that is really a metal.", "r²SCAN+U can choose the wrong magnetic order, or give one to a crystal that really has none."], "caution": "The crystal's structure or ground state is in some doubt; see the notes after the results.", "values": {"surface_energy_J_per_m2": 1.54, "ionisation_energy_eV": 6.66, "electron_affinity_eV": 5.14, "ionisation_energy_hse06_eV": 6.36, "electron_affinity_hse06_eV": 5.08, "gap_at_face_eV": 1.03, "filled_surface_states_above_valence_top_eV": 0.49, "tensile_surface_stress_averaged_over_directions_N_per_m": 0.0, "outer_atoms_move_out_from_slab_middle_A": {"O": 0.06}, "moment_within_spheres_of_topmost_atoms_μB": {"Mo": 1.45}, "their_moment_within_spheres_in_the_crystal_μB": {"Mo": 1.67}}, "structure": {"cell": {"a": 4.776, "c": 9.368}, "sites": [["W", "2a", 0, 0, 0], ["Mo", "4e", 0, 0, 0.3359], ["O", "4f", 0.2873, 0.2873, 0], ["O", "8j", 0.3106, 0.3106, 0.3477]], "relaxed_in": "r²SCAN+U (U = 3 eV on W and 2.7 eV on Mo)", "starting_structure": "a calculated one from the Alexandria database", "slab": {"atoms": 90, "thickness_A": 23.9, "surface_cell": {"a": 4.78, "b": 9.37, "gamma": 90.0}}}, "ground_state": {"method": "r²SCAN+U", "program": "dft", "energy_above_hull_meV_per_atom": 0, "magnetic_order": "antiferromagnetic"}, "notes_on_the_results": {"notes": ["The remaining notes are on the crystal's structure and ground state.", "A U works against bonds between atoms of Mo or W, and favours moments in their place. In this crystal, atoms of Mo or W have moments, and their polyhedra share edges or faces. Not all such neighbours really bond. But if these do, their moments, their couplings and the gap may be false, and a form with shorter bonds may be more stable. An oxide may also seem much more stable than it is: of 36 with such moments, the U lowered the energy above the hull in 28, and by over 100 meV per atom in 11."]}, "run_times": {"this_property": ["The learned potential PET-OMat, first guess at the structure, which DFT may not use (18 atoms): 9 s on 4 vCPUs (AMD EPYC).", "The learned potential PET-OMat, screening and relaxations of candidate slabs, 4 runs: from 62 s (at most 96 atoms, 1 face) to 5.0 min (at most 200 atoms, 3 faces) on 16 vCPUs, summing to 13 min.", "r²SCAN+U relaxation in a fixed cell, 6 runs (spin-polarised, cell with vacuum): from 36 s (36 atoms, 16 k-points, 6 steps) to 3.6 min (108 atoms, 12 k-points, 7 steps) on 16 vCPUs (AMD EPYC), summing to 9.2 min.", "r²SCAN+U single point, 8 runs (spin-polarised, cell with vacuum): from 28 s (54 atoms, 6 k-points) to 2.1 min (108 atoms, 15 k-points) on 16 vCPUs (AMD EPYC), summing to 8.8 min.", "r²SCAN+U single point, 4 runs (spin-polarised): from 24 s (18 atoms, 75 k-points) to 45 s (36 atoms, 9 k-points, cell with vacuum) on 4 vCPUs (AMD EPYC), summing to 2.4 min.", "r²SCAN+U single point with band energies, 3 runs (spin-polarised, cell with vacuum): from 73 s (54 atoms, 25 k-points, bands at 24 k-points) to 4.1 min (90 atoms, 15 k-points, bands at 22 k-points) on 16 vCPUs (AMD EPYC), summing to 9.3 min.", "r²SCAN+U single point with band energies (18 atoms, 75 k-points, bands at 1 k-point, spin-polarised): 20 s on 4 vCPUs (AMD EPYC).", "HSE06 single point with band energies (18 atoms, 75 k-points, bands at 6 k-points, spin-polarised): 75 s on 16 vCPUs (AMD EPYC).", "PBEsol+U single point (18 atoms, 18 k-points, spin-polarised): 9 s on 4 vCPUs (AMD EPYC).", "HSE06 single point (18 atoms, 75 k-points, spin-polarised): 80 s on 16 vCPUs (AMD EPYC).", "HSE06 single point, 3 runs (spin-polarised, cell with vacuum): from 93 s (36 atoms, 9 k-points) to 6.0 min (72 atoms, 6 k-points) on 16 vCPUs (AMD EPYC), summing to 11 min.", "Together these used 15 vCPU-hours.", "These runs were for 3 cuts of its faces together."]}}